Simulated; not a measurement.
{"material": "amorphous Si₅₆N₂₇C₁₀H₇ at 2.392 g/cm³", "family": "covalent amorphous films", "design": {"base": "Si", "second": "C", "second_percent": 10, "third": "N", "third_percent": 27, "fourth": "H", "fourth_percent": 7, "packing": 91}, "nominal_atomic_percent": {"C": 10.0, "H": 7.0, "N": 27.0, "Si": 56.0}, "method": "One cell of this glass, which learned potentials quenched from the melt and DFT then relaxed. One cell's values scatter about the glass's. Springs hindered gas molecules from forming while it was hot, and where there is Si they also hinder any O from bonding to C or H. The density is an input. So fast a quench leaves far more dangling bonds than a real film has, and the composition may really crystallise or unmix. VASP then calculated the cells in r²SCAN+rVV10 at one k-point, without spin. A cell counts as relaxed if no force is over 0.15 eV/Å. A learned potential proposes how the ions follow a strain or a field, and directions in which it slides are pinned. That can leave one cell's modulus a fifth too high. The moduli are Voigt's averages, an upper bound. Neighbours are counted within 0.4 Å of the sum of their covalent radii but not across four-membered rings, and their means are over the atoms other than hydrogen. The mean bond length averages each kind of bond's median, and leaves out bonds to hydrogen. The formation energy is from the elements' crystals and molecules, whose runs had their own cutoff and k-meshes, with no correction. The electrons' responses are plain r²SCAN's. The spectrum is of independent electrons on a finer mesh, with the empty bands raised by HSE06's shift. The index is at 633 nm, from ε∞ in a finite field, with that spectrum's dispersion. A defect's absorption can pull a cell's index below √ε∞.", "check_against_measurements": {"summary": "Against measurements on deposited films, at their measured densities, this method's mean error, and its root-mean-square error in a change, were: Young's modulus 15% high and 31% (9 cases, and 4 with no value); index 31% high and 76% (10 cases, and 7 with no value); dielectric constant κ 4% low and 23% (13 cases, and 1 with no value). Over amorphous materials of all sorts, they were 1% high and 2% for 50 bond lengths, and 1% high and 13% for 53 coordination numbers. The index did no better than predicting no change. No formation energy or thermal conductivity was compared.", "properties": {"Young's modulus": {"bar": "missed, with an error in a change of 31%, against a bar of 22% and 143% for predicting no change", "least_change_taken_as_resolved": "37%"}, "dielectric constant κ": {"bar": "missed, with an error in a change of 23%, against a bar of 15% and 40% for predicting no change", "least_change_taken_as_resolved": "27%"}, "mean bond length": {"bar": "missed, with an error in a change of 2.7% among films, against a bar of 2% and 22% for predicting no change", "least_change_taken_as_resolved": "4%"}, "mean coordination number": {"bar": "missed, with an error in a change of 13% (15% among films), against a bar of 10% and 69% for predicting no change", "least_change_taken_as_resolved": "17%"}}, "failed": {"refractive index": "an error in a change of 76%, against a bar of 3.5% and 18% for predicting no change"}}, "atoms_in_the_cell": {"C": 11, "H": 7, "N": 29, "Si": 60}, "density_g_per_cm3": 2.392, "youngs_modulus_gpa": 147.184, "mean_coordination": 3.64, "mean_bond_length_angstrom": 1.971, "formation_energy_ev_per_atom": -0.304, "pressure_gpa": -2.513, "static_dielectric_constant": 12.284, "refractive_index": 2.973, "bulk_modulus_gpa": 90.602, "shear_modulus_gpa": 59.868, "electronic_dielectric_constant": 8.251, "hse06_gap_between_levels_at_gamma_ev": 1.036, "failures": [], "structure_from_the_learned_potential": {"cubic_cell_side_angstrom": 11.569, "positions_angstrom": {"C": [[1.394, 3.154, 8.813], [6.723, 3.757, 10.064], [6.702, 1.097, 7.099], [10.751, 6.632, 10.894], [8.667, 1.196, 0.446], [7.831, 10.376, 8.065], [8.562, 11.183, 5.106], [1.964, 10.055, 1.957], [2.527, 1.898, 4.783], [6.19, 0.702, 10.142], [11.121, 3.248, 4.287]], "H": [[1.744, 4.386, 2.864], [8.774, 4.134, 2.863], [0.772, 0.783, 3.598], [3.206, 6.159, 0.829], [8.856, 4.774, 8.585], [1.306, 4.036, 11.371], [2.335, 1.889, 2.092]], "N": [[4.589, 2.696, 8.589], [6.469, 1.524, 4.283], [6.681, 4.328, 4.326], [4.78, 3.077, 5.79], [7.166, 6.341, 11.377], [10.506, 9.491, 6.525], [1.779, 1.384, 11.163], [0.911, 8.135, 4.996], [10.953, 4.729, 1.762], [9.103, 5.074, 5.655], [11.31, 0.319, 1.439], [11.037, 2.157, 10.851], [4.544, 2.99, 2.926], [6.59, 4.128, 1.427], [6.646, 10.545, 3.12], [6.081, 1.247, 1.546], [7.785, 8.778, 1.136], [6.759, 4.127, 7.198], [7.477, 6.535, 2.69], [9.893, 9.37, 10.272], [9.099, 4.072, 11.352], [4.41, 2.6, 11.528], [0.703, 1.244, 6.34], [10.976, 3.644, 7.184], [8.605, 2.672, 5.639], [11.077, 10.373, 3.819], [8.896, 1.461, 9.252], [1.704, 10.431, 5.449], [4.118, 0.206, 3.118]], "Si": [[3.573, 10.983, 1.649], [2.157, 5.484, 6.229], [10.65, 8.367, 11.553], [7.375, 4.578, 11.466], [9.468, 10.999, 3.457], [7.462, 0.586, 8.764], [3.817, 9.061, 10.595], [6.693, 10.061, 1.405], [2.998, 8.616, 2.879], [10.311, 3.349, 2.683], [3.265, 8.636, 7.63], [7.364, 4.753, 8.706], [3.437, 1.057, 11.451], [10.321, 5.172, 0.229], [3.326, 1.758, 3.183], [11.499, 6.751, 9.164], [0.66, 4.724, 7.877], [0.713, 2.012, 4.759], [2.503, 8.835, 5.304], [9.301, 10.757, 6.798], [3.933, 10.903, 7.617], [9.723, 6.661, 5.494], [2.263, 0.403, 6.037], [0.133, 9.65, 5.266], [8.561, 8.844, 9.065], [9.296, 8.988, 2.013], [1.03, 2.828, 10.568], [7.042, 0.496, 0.291], [4.735, 8.781, 1.21], [8.394, 7.705, 3.79], [2.992, 2.842, 8.058], [0.744, 5.472, 2.686], [7.686, 1.234, 5.504], [1.464, 8.891, 0.422], [0.213, 0.623, 11.373], [6.948, 6.983, 9.666], [4.521, 11.322, 9.873], [5.468, 2.527, 10.111], [6.214, 10.756, 6.903], [0.148, 2.166, 7.697], [11.193, 10.49, 9.757], [6.913, 7.315, 1.195], [9.303, 2.3, 10.787], [2.111, 6.923, 1.504], [4.504, 7.313, 9.209], [7.287, 4.842, 2.835], [7.204, 9.894, 4.672], [10.071, 3.612, 5.713], [5.852, 0.488, 3.075], [3.073, 3.324, 5.843], [5.698, 2.721, 7.206], [10.207, 0.66, 8.4], [1.404, 8.754, 9.221], [10.064, 7.964, 7.442], [7.682, 4.161, 5.751], [5.397, 2.816, 1.404], [9.749, 1.133, 1.856], [0.574, 11.032, 2.652], [0.453, 6.45, 4.843], [5.582, 3.01, 4.308]]}}, "structure_relaxed_by_dft": {"cubic_cell_side_angstrom": 11.569, "positions_angstrom": {"C": [[1.393, 3.242, 8.884], [6.637, 3.796, 10.061], [6.71, 1.074, 7.099], [10.689, 6.598, 10.888], [8.718, 1.133, 0.419], [7.846, 10.38, 8.074], [8.579, 11.175, 5.101], [1.924, 9.946, 1.81], [2.543, 1.901, 4.763], [6.207, 0.701, 10.127], [11.055, 3.325, 4.365]], "H": [[1.708, 4.381, 2.909], [8.744, 4.143, 2.894], [1.534, 0.444, 3.38], [3.215, 6.044, 0.746], [8.842, 4.698, 8.596], [1.42, 4.037, 11.508], [2.339, 1.979, 2.008]], "N": [[4.563, 2.659, 8.577], [6.456, 1.485, 4.262], [6.641, 4.337, 4.315], [4.84, 3.003, 5.78], [7.148, 6.357, 11.358], [10.501, 9.502, 6.52], [1.777, 1.362, 11.144], [0.886, 8.152, 4.976], [10.922, 4.706, 1.764], [9.033, 5.093, 5.747], [11.35, 0.402, 1.483], [11.06, 2.215, 10.887], [4.535, 2.961, 2.915], [6.565, 4.135, 1.42], [6.627, 10.532, 3.091], [6.108, 1.259, 1.534], [7.821, 8.776, 1.17], [6.705, 4.125, 7.216], [7.458, 6.546, 2.683], [9.87, 9.342, 10.298], [9.055, 4.058, 11.333], [4.391, 2.54, 11.525], [0.829, 1.437, 6.464], [10.862, 3.598, 7.294], [8.528, 2.692, 5.62], [11.142, 10.505, 3.849], [8.909, 1.512, 9.227], [1.691, 10.427, 5.534], [4.087, 0.189, 3.03]], "Si": [[3.533, 10.925, 1.594], [1.776, 5.089, 6.008], [10.584, 8.318, 0.008], [7.339, 4.579, 11.456], [9.513, 11.006, 3.473], [7.485, 0.601, 8.762], [3.993, 9.012, 10.478], [6.714, 10.054, 1.391], [2.971, 8.57, 2.796], [10.307, 3.327, 2.733], [3.285, 8.672, 7.683], [7.355, 4.74, 8.706], [3.433, 1.003, 11.392], [10.293, 5.129, 0.22], [3.27, 1.748, 3.135], [11.446, 6.801, 9.169], [0.536, 4.727, 7.959], [0.919, 2.665, 5.174], [2.484, 8.845, 5.303], [9.31, 10.777, 6.807], [3.96, 10.927, 7.542], [9.668, 6.655, 5.504], [2.218, 0.448, 5.985], [0.119, 9.688, 5.256], [8.558, 8.852, 9.08], [9.331, 8.994, 2.058], [1.077, 2.874, 10.651], [7.057, 0.5, 0.282], [4.758, 8.747, 1.156], [8.361, 7.723, 3.805], [3.019, 3.163, 8.099], [0.72, 5.469, 2.623], [7.678, 1.219, 5.484], [1.394, 8.778, 0.328], [0.186, 0.649, 11.395], [6.94, 6.992, 9.641], [4.554, 11.3, 9.804], [5.456, 2.504, 10.109], [6.24, 10.737, 6.907], [0.146, 2.173, 7.845], [11.168, 10.486, 9.819], [6.922, 7.331, 1.182], [9.322, 2.298, 10.788], [2.134, 6.84, 1.402], [4.467, 7.142, 9.175], [7.271, 4.844, 2.829], [7.18, 9.896, 4.663], [9.982, 3.612, 5.789], [5.831, 0.477, 3.038], [3.178, 3.31, 5.844], [5.713, 2.675, 7.22], [10.218, 0.624, 8.463], [1.424, 8.843, 9.352], [10.059, 7.977, 7.424], [7.611, 4.185, 5.762], [5.382, 2.81, 1.394], [9.754, 1.125, 1.87], [0.699, 11.075, 2.64], [0.353, 6.507, 4.715], [5.59, 2.975, 4.273]]}}, "run_times": ["melt and quenches on learned NEPs in LAMMPS, and an anneal on PET-MAD-S 1.6, 6 runs (104 to 107 atoms): 2,364 to 4,907 s each on 4 vCPUs (AMD EPYC, Intel Xeon).", "r²SCAN+rVV10 relaxation in VASP, 6 runs (104 to 107 atoms): 395 to 1,107 s each on 16 vCPUs (AMD EPYC, Intel Xeon).", "r²SCAN response to a field in VASP, 4 runs (104 to 107 atoms): 1,439 to 2,687 s each on 16 vCPUs (AMD EPYC).", "r²SCAN+rVV10 force constants in VASP, with no result: 677 s on 16 vCPUs (AMD EPYC).", "r²SCAN+rVV10 elastic constants in VASP, 6 runs (104 to 107 atoms): 622 to 1,866 s each on 16 vCPUs (AMD EPYC, Intel Xeon).", "HSE06 levels in VASP, 4 runs (104 to 107 atoms): 103 to 138 s each on 16 vCPUs (AMD EPYC, Intel Xeon).", "r²SCAN optical spectrum in VASP, 4 runs (104 to 107 atoms): 373 to 538 s each on 16 vCPUs (AMD EPYC, Intel Xeon).", "r²SCAN response to a field in VASP (again, by damped steps, as the Born charges had missed their sum rule), 2 runs (104 to 105 atoms): 2,644 to 5,941 s each on 16 vCPUs (AMD EPYC, Intel Xeon).", "r²SCAN+rVV10 force constants in VASP, 3 runs (104 to 107 atoms): 428 to 778 s each on 16 vCPUs (AMD EPYC, Intel Xeon)."]}